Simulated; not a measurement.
{"formula": "K3NaNp2O9", "space_group": "P-3m1", "property": "spin–orbit splittings at the band edges", "method": {"name": "r²SCAN with spin–orbit coupling", "program": "dft", "known_error": "In our tests on 11 semiconductors with no atom heavier than tellurium, r²SCAN's split-off energies were typically 5% under the measured ones (in Carrier and Wei, arXiv:cond-mat/0403409), while its gaps are usually too narrow, and its spin splittings have had only one test against measurement (Sakano et al., arXiv:1205.3005)."}, "notes": ["The bands, and so the gap, were made self-consistent with spin–orbit coupling, with no atom moved.", "The crystal has an inversion, which with time reversal keeps every level twofold, so no band's spins are split.", "The remaining notes are on the crystal's structure and ground state.", "Where empty 5f levels set the gap, that in r²SCAN can be far narrower than a hybrid functional's, and we haven't tested it against measurement.", "With spin–orbit coupling a gap in r²SCAN is usually too narrow, so it needn't be nearer the real one than the gap without."], "caution": "Some of these results are doubtful; see the notes after them.", "structure": {"cell": {"a": 6.016, "c": 7.427}, "sites": [["K", "1a", 0, 0, 0], ["K", "2d", "1/3", "2/3", 0.3513], ["Na", "1b", 0, 0, 0.5], ["Np", "2d", "1/3", "2/3", 0.8361], ["O", "3e", 0.5, 0, 0], ["O", "6i", 0.1813, 0.8187, 0.6895]], "relaxed_in": "r²SCAN", "starting_structure": "a calculated one from the Alexandria database"}, "values": {"r²SCAN_gap_without_the_coupling_eV": 1.16, "r²SCAN_gap_with_the_coupling_eV": 0.67, "valence_top_at": "A", "conduction_bottom_at": "A", "valence_spin_splitting_meV": 0, "valence_spin_splitting_coefficient_α_eV_Å": 0, "conduction_spin_splitting_meV": 0, "conduction_spin_splitting_coefficient_α_eV_Å": 0}, "ground_state": {"method": "r²SCAN", "program": "dft", "energy_above_hull_meV_per_atom": 66, "magnetic_order": "none"}, "notes_on_the_results": {"notes": ["Without the coupling, the valence edge at A has three levels within 478 meV. With it, the second pair of levels there lies 238 meV lower than the first, and the third 818 meV lower. The closest fit to one threefold level has a split-off energy of 549 meV. That doesn't count as a value, since levels so far apart may be unrelated, and fit by chance.", "Without the coupling, the conduction edge isn't a threefold level that lies clear of the other bands, so it gets no split-off energy."]}, "run_times": {"this_property": ["r²SCAN+SOC single point with band energies (15 atoms, 36 k-points, with a search for the band edges over many further k-points): 72 s on 16 vCPUs (Intel Xeon)."]}}